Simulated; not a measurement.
{"formula": "Sc4Pd2PtAg", "space_group": "R-3m", "property": "optical response and colour of a metal", "method": {"name": "r²SCAN", "program": "dft", "known_error": "In our tests on 21 metals, its reflectance near 633 nm missed the measured one by 4 percentage points in the median, but by 19 to 28 in copper, TiN and AuAl₂, and in an earlier test by 38 in VN."}, "notes": ["The spectrum is that of independent particles, without local fields or spin–orbit coupling. The free electrons' damping isn't calculated, but taken as 0.1 eV. The transitions between bands are smeared by 0.1 eV, and their lifetimes, which would smooth peaks and dips, are left out.", "A reflectance is a flat surface's at normal incidence, and the colour is that of its mirror reflection in daylight. They and ε are means over polarisations. The film is free-standing and has that mean ε, and the sunlight is AM1.5G. The sphere is far smaller than the wavelength, and a value for a range is a mean over photon energy. The dip is the lowest clear local minimum from 390 to 750 nm, and its place is only rough.", "The lowest plasmon is taken as the first energy at which ε₁ rises through zero with an ε₂ under 2, or under 5 if that zero is sharp. The strongest peak of energy loss can lie far higher. Over 8 eV ε₁ often grazes zero, so the plasmon can be many eV wide, and another zero could have counted. Its energy hasn't been tested against measurement."], "values": {"unscreened_plasma_energy_of_free_electrons_eV": 4.79, "polarisation_of_plasmon_and_onset": "none, as they are those of the mean ε", "lowest_plasmon_eV": 11.66, "interband_onset_eV": null, "reflectance_percent": {"450 nm": 25, "550 nm": 41, "633 nm": 59, "650 nm": 61}, "permittivity_at_633_nm": {"ε1": -5.4, "ε2": 6.1}, "dip_in_reflectance": {"wavelength_nm": 440, "reflectance_percent": 24}, "interband_ε2": {"0.5 eV": 77, "0.75 eV": 24, "1 eV": 15, "1.25 eV": 13, "1.5 eV": 8.3, "2 eV": 5.6, "3 eV": 5.1, "5 eV": 12}, "plasmonic_quality_−ε1/ε2_at_633_nm": 0.89, "colour_CIELAB": {"L*": 71, "a*": 13, "b*": 24, "C*": 27}, "sunlight_absorbed_by_an_opaque_piece_percent": 38, "daylight_through_a_10_nm_film_percent": 60, "width_of_hyperbolic_range_eV": 0.0, "absorption_of_a_small_sphere_in_water_um2_per_um3": {"400 to 700 nm": 31, "700 to 1350 nm": 6.3}, "mean_interband_ε2_from_800_to_2500_nm": 22}, "structure": {"cell": {"a": 4.691, "c": 23.039}, "sites": [["Sc", "6c", 0, 0, 0.1216], ["Sc", "6c", 0, 0, 0.372], ["Pd", "6c", 0, 0, 0.2486], ["Pt", "3a", 0, 0, 0], ["Ag", "3b", 0, 0, 0.5]], "relaxed_in": "r²SCAN", "starting_structure": "a calculated one from the Alexandria database"}, "ground_state": {"method": "r²SCAN", "program": "dft", "energy_above_hull_meV_per_atom": 14, "magnetic_order": "none"}, "notes_on_the_results": {"notes": ["The mean ε₁ first rises through zero at 2.39 eV, but with an ε₂ of 4.4 that is too damped to count as a plasmon. With such a loss a zero counts only if its width is under a fifth of its energy, and this one's width is 0.67 eV. The lowest zero that is sharp, or has little loss, is the plasmon at 11.66 eV.", "Up to 8 eV, the mean ε₂ of the transitions between bands has a local peak of 14 at 4.7 eV. It is already over 1 at 0.3 eV, the lowest energy that is looked at, so no onset is given. A clear window, in which it stays under 1 just above the plasmon, is looked for only where the plasmon lies under 5 eV.", "Between 0.5 and 5 eV, a small sphere of it in water absorbs with its most prominent peak at 2.21 eV, where its cross-section for each volume is 48 μm² per μm³ and ε is −2.4 + 4.5i. The sphere's plasmon needs ε₁ near −3.5 and a small ε₂."]}, "run_times": {"this_property": ["r²SCAN single point with independent-particle optics (8 atoms, 500 k-points, 139 bands, k·p interpolation between the k-points): 2.4 min on 4 vCPUs (AMD EPYC)."]}}